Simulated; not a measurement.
{"formula": "Lu2FeB6", "space_group": "Pbam", "property": "optical response and colour of a metal", "method": {"name": "r²SCAN", "program": "dft", "known_error": "In our tests on 21 metals, its reflectance near 633 nm missed the measured one by 4 percentage points in the median, but by 19 to 28 in copper, TiN and AuAl₂, and in an earlier test by 38 in VN."}, "notes": ["The spectrum is that of independent particles, without local fields or spin–orbit coupling. The free electrons' damping isn't calculated, but taken as 0.1 eV. The transitions between bands are smeared by 0.1 eV, and their lifetimes, which would smooth peaks and dips, are left out.", "A reflectance is a flat surface's at normal incidence, and the colour is that of its mirror reflection in daylight. They and ε are means over polarisations. The film is free-standing and has that mean ε, and the sunlight is AM1.5G. The sphere is far smaller than the wavelength, and a value for a range is a mean over photon energy.", "The lowest plasmon is taken as the first energy at which ε₁ rises through zero with an ε₂ under 2, or under 5 if that zero is sharp. The strongest peak of energy loss can lie far higher. Over 8 eV ε₁ often grazes zero, so the plasmon can be many eV wide, and another zero could have counted. Its energy hasn't been tested against measurement."], "values": {"unscreened_plasma_energy_of_free_electrons_eV": 1.86, "least_unscreened_plasma_energy_over_polarisations_eV": 1.63, "polarisation_of_plasmon_and_onset": "along a", "lowest_plasmon_eV": 21.15, "interband_onset_eV": null, "reflectance_percent": {"450 nm": 44, "550 nm": 45, "633 nm": 49, "650 nm": 49}, "permittivity_at_633_nm": {"ε1": 8.5, "ε2": 20}, "interband_ε2": {"0.5 eV": 17, "0.75 eV": 17, "1 eV": 18, "1.25 eV": 17, "1.5 eV": 19, "2 eV": 19, "3 eV": 15, "5 eV": 8.1}, "colour_CIELAB": {"L*": 74, "a*": 1, "b*": 1, "C*": 2}, "sunlight_absorbed_by_an_opaque_piece_percent": 52, "daylight_through_a_10_nm_film_percent": 26, "width_of_hyperbolic_range_eV": 0.0, "absorption_of_a_small_sphere_in_water_um2_per_um3": {"400 to 700 nm": 12, "700 to 1350 nm": 3.6}, "mean_interband_ε2_from_800_to_2500_nm": 17}, "structure": {"cell": {"a": 8.943, "b": 11.285, "c": 3.447}, "sites": [["Lu", "4g", 0.0569, 0.129, 0], ["Lu", "4g", 0.1774, 0.4148, 0], ["Fe", "4g", 0.1385, 0.6796, 0], ["B", "4h", 0.0159, 0.2882, 0.5], ["B", "4h", 0.0538, 0.5674, 0.5], ["B", "4h", 0.1073, 0.9706, 0.5], ["B", "4h", 0.1318, 0.8146, 0.5], ["B", "4h", 0.2094, 0.2345, 0.5], ["B", "4h", 0.2528, 0.0813, 0.5]], "relaxed_in": "r²SCAN", "starting_structure": "a measured one from the Crystallography Open Database"}, "ground_state": {"method": "r²SCAN", "program": "dft", "energy_above_hull_meV_per_atom": 0, "magnetic_order": "none"}, "notes_on_the_results": {"notes": ["The free electrons' plasma energy is 1.86 eV (2.0 along a, 1.9 along b and 1.6 along c). The plasmon is given for light polarised along a, where the crystal conducts best. That polarisation's ε₁ first rises through zero at 0.42 eV, but with an ε₂ of 30 that is too damped to count as a plasmon. The lowest zero that is sharp, or has little loss, is the plasmon at 21.15 eV.", "Up to 8 eV, the mean ε₂ of the transitions between bands has a local peak of 21 at 1.7 eV. For light polarised along a, the ε₂ of the transitions between bands is already over 1 at 0.3 eV, the lowest energy that is looked at, so no onset is given. A clear window, in which it stays under 1 just above the plasmon, is looked for only where the plasmon lies under 5 eV.", "At 633 nm, depending on the polarisation, it reflects 48% along a, 50% along b and 50% along c, a contrast of 2 points.", "The absorption of a small sphere of it in water has no strong, clear peak between 0.5 and 5 eV, but rises to 46 μm² per μm³ by 5 eV. The sphere's plasmon needs ε₁ near −3.5 and a small ε₂.", "From 3.81 eV to 5.05 eV, ε₁ is negative for one polarisation and positive for another, and that is the widest of several such stretches. But to count as hyperbolic it has to be larger in size than ε₂ in both, and no such range is 0.05 eV wide. Within that stretch it comes nearest at 4.32 eV, where ε is 2.6 + 7.8i along a, 3.7 + 7.9i along b and −1.8 + 11i along c."]}, "run_times": {"this_property": ["r²SCAN single point with independent-particle optics (36 atoms, 180 k-points, 90-point k-mesh for the optics, 349 bands, k·p interpolation between the k-points): 2.5 min on 16 vCPUs (Intel Xeon)."]}}